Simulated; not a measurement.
{"formula": "C7H14NNaO9P2", "space_group": "P-1", "property": "refractive index and optical absorption", "method": {"name": "r²SCAN+rVV10 by independent particles, moved to HSE06's gap, without excitons, local fields, phonons or spin–orbit coupling", "program": "dft", "known_error": "In our tests on 54 crystals with direct gaps over 1.2 eV, it missed the refractive index measured below the gap by 3% on average, while Abbe numbers were about a quarter too high, and absorption near the edge was often only half the measured."}, "notes": ["Local fields would lower the index and the absorption most for light polarised perpendicular to its chains.", "Coordinates of k are in the reciprocal axes of the conventional cell.", "The remaining notes are on the crystal's structure and ground state.", "The gap in r²SCAN+rVV10 is typically 20 to 30% too narrow, by our tests."], "structure": {"cell": {"a": 7.467, "b": 7.878, "c": 10.613, "alpha": 92.6, "beta": 95.07, "gamma": 96.03}, "sites": [["Na", "2i", 0.1807, 0.0967, 0.4706], ["C", "2i", 0.2724, 0.5598, 0.0253], ["C", "2i", 0.3257, 0.769, 0.3204], ["C", "2i", 0.3649, 0.7012, 0.8483], ["C", "2i", 0.405, 0.6568, 0.1055], ["C", "2i", 0.4194, 0.6358, 0.2449], ["C", "2i", 0.4777, 0.2238, 0.9486], ["C", "2i", 0.502, 0.7995, 0.9222], ["P", "2i", 0.0787, 0.7579, 0.273], ["P", "2i", 0.3775, 0.7305, 0.4899], ["O", "2i", -0.0044, 0.869, 0.3643], ["O", "2i", 0.003, 0.257, 0.3412], ["O", "2i", 0.0054, 0.572, 0.251], ["O", "2i", 0.0695, 0.8344, 0.1359], ["O", "2i", 0.0852, 0.1602, 0.1163], ["O", "2i", 0.2591, 0.5602, 0.5153], ["O", "2i", 0.3177, 0.8753, 0.5688], ["O", "2i", 0.391, 0.9408, 0.2969], ["O", "2i", 0.4237, 0.2915, 0.4902], ["N", "2i", 0.2556, 0.5841, 0.9011], ["H", "2i", 0.0064, 0.1831, 0.0428], ["H", "2i", 0.0034, 0.3812, 0.3449], ["H", "2i", 0.0386, 0.2034, 0.1953], ["H", "2i", 0.0791, 0.9636, 0.1355], ["H", "2i", 0.1104, 0.7906, 0.6277], ["H", "2i", 0.1499, 0.5094, 0.8404], ["H", "2i", 0.1788, 0.4615, 0.0591], ["H", "2i", 0.324, 0.4544, 0.5056], ["H", "2i", 0.3398, 0.7117, 0.7472], ["H", "2i", 0.3611, 0.5079, 0.2656], ["H", "2i", 0.3689, 0.15, 0.8886], ["H", "2i", 0.4083, 0.1096, 0.1222], ["H", "2i", 0.4377, 0.3493, 0.7188], ["H", "2i", 0.5031, 0.9841, 0.3497]], "relaxed_in": "r²SCAN+rVV10", "starting_structure": "a measured one from the Crystallography Open Database"}, "values": {"refractive_index_at_long_wavelengths": 1.64, "electronic_permittivity": 2.71, "refractive_index_at_589_nm": 1.67, "refractive_index_at_589_nm_by_polarisation": {"at 40° from a": 1.57, "at 47° from b": 1.7, "at 6° from c": 1.73}, "birefringence_at_long_wavelengths": 0.145, "birefringence_at_589_nm": 0.164, "abbe_number": 36, "onset_of_direct_absorption_at_1_per_μm_eV": 4.57, "onset_above_band_gap_eV": 0.03, "onset_of_direct_absorption_at_10_per_μm_eV": 4.57, "direct_absorption_at_589_nm_per_μm": 0, "efficiency_of_an_ideal_solar_cell_0.5_μm_thick_by_direct_absorption_percent": 0.0}, "ground_state": {"method": "r²SCAN+rVV10", "program": "dft", "energy_above_hull_meV_per_atom": 149, "magnetic_order": "none"}, "notes_on_the_results": {"notes": ["Every transition is moved up by 1.06 eV, which makes the least direct gap 4.57 eV, as in HSE06. The band gap in HSE06 is 4.54 eV, and without phonons nothing is absorbed between the two.", "The transition across r²SCAN+rVV10's least direct gap, at a point near k = (0.38, −0.38, 0.21), is weak: its Kane energy 2|p|²/m is 0.23 eV, as a mean over polarisations. The first transition at that point whose mean Kane energy is 1 eV or more lies 2.28 eV higher. But absorption is strong just above that gap, so the transition across the least direct gap doesn't describe the edge.", "Some polarisation reaches 1 per μm at 4.57 eV, and at 5.50 eV all of them do, a spread of 0.93 eV. The first polarisation lies at 27° from c and the last at 27° from a, 79° apart.", "Up to 12 eV, the mean ε₂, smoothed by 0.1 eV, has peaks of 1.9 at 5.6 eV, 1.8 at 6.6 eV and 1.6 at 9.6 eV.", "The onsets share the error of HSE06's gap. In our tests on crystals other than halides to which it gave 4 to 6 eV, HSE06 missed 14 measured band gaps by 0.4 eV on average, nearly always too narrow, and 28 edges of absorption by as much, either way.", "The remaining notes are on the crystal's structure and ground state.", "Its volume ends 6% smaller than in the measured structure from which it began. The calculation leaves out thermal and zero-point expansion."]}, "run_times": {"this_property": ["HSE06 single point with band energies (68 atoms, 12 k-points, bands at 8 k-points): 39 s on 32 vCPUs (AMD EPYC).", "r²SCAN+rVV10 single point with independent-particle optics (68 atoms, 32 k-points, 8-point k-mesh for the optics, 276 bands, k·p interpolation between the k-points): 52 s on 16 vCPUs (AMD EPYC).", "r²SCAN+rVV10 single point with independent-particle optics (68 atoms, 32 k-points, 1 k-point for the optics, 100 empty bands): 38 s on 16 vCPUs (AMD EPYC).", "Together these used 45 vCPU-minutes."]}}